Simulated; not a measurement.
{"material": "amorphous In₁₀S₇₁Se₁₉", "family": "infrared chalcogenide glasses", "design": {"base": "S", "second": "Se", "second_percent": 19, "third": "In", "third_percent": 10, "fourth": null, "fourth_percent": 0}, "nominal_atomic_percent": {"In": 10.0, "S": 71.0, "Se": 19.0}, "method": "A learned potential (a NEP) made 4 melts of about 100 atoms at 1400 K. The DFT code then cooled them on r²SCAN+rVV10's own forces, from 1200 to 300 K at 14 K/ps under 0.3 GPa, at Γ, with large-core PAW datasets, a cutoff of 300 eV, a smearing of 0.15 eV, steps of 7 fs and a loose convergence of the electrons. It then relaxed the atoms and the volume at 0 K, with its usual datasets. The load was chosen to bring six trial glasses near their measured densities when a learned potential cooled them. So fast a quench leaves more disorder than a real glass has, and the composition may really crystallise or unmix. The DFT code calculated the cells in r²SCAN+rVV10 at Γ, without spin. A cell counts as relaxed if no force is over 0.15 eV/Å. A learned potential proposes how the ions follow a strain or a field, and directions in which it slides are pinned. That can leave one cell's modulus a fifth too high. The moduli are Voigt's averages, an upper bound. Neighbours are counted within 0.4 Å of the sum of their covalent radii but not across four-membered rings, and their means are over the atoms. The mean bond length averages each kind of bond's median. The formation energy is from the elements' crystals, in the same build and at the same cutoff but on their own k-meshes, with no correction. The electrons' responses are plain r²SCAN's. ε∞ and the Born charges are by perturbation theory, on a shifted 2×2×2 mesh. The spectrum is the DFT code's, of independent electrons on a 2×2×2 mesh, with the empty bands raised by HSE06's shift. Tauc's line is fitted where α is 100,000 to 400,000 per cm. The index is at 1550 nm, from that spectrum alone. The index leaves out the defects' absorption, below the Tauc gap or under 0.25 eV in r²SCAN. From that cut up to the foot of the range of Tauc's fit, or to 0.2 eV above the cut if that is higher, ε₂ is capped by a curve of Tauc's form, (1 − cut/E)², which is scaled to meet the spectrum there, so that ε₂ falls to zero with no step. That shape is a choice. The index's standard error holds the cut and the cap still. A nearly gapless cell's index can be a fifth from the others'. The gap between a cell's HSE06 levels is left out where its gap at Γ in r²SCAN+rVV10 is under 0.25 eV, as such a cell may have a lower state with spin.", "check_against_measurements": "None of these values has been checked against measurements.", "density_g_per_cm3": {"mean": 2.942, "standard_error": 0.021, "cells": 4}, "youngs_modulus_gpa": null, "refractive_index": {"mean": 2.258, "standard_error": 0.012, "cells": 4}, "static_dielectric_constant": {"mean": 7.787, "standard_error": 0.257, "cells": 3}, "tauc_gap_ev": {"mean": 1.908, "standard_error": 0.082, "cells": 4}, "mean_coordination": {"mean": 2.36, "standard_error": 0.012, "cells": 4}, "mean_bond_length_angstrom": {"mean": 2.283, "standard_error": 0.004, "cells": 4}, "formation_energy_ev_per_atom": {"mean": -0.063, "standard_error": 0.003, "cells": 4}, "reuss_lower_bound_on_youngs_modulus_gpa": null, "neighbours": {"In": {"S": {"number": 3.55, "median_distance_angstrom": 2.527}, "Se": {"number": 0.775, "median_distance_angstrom": 2.656}}, "S": {"In": {"number": 0.5, "median_distance_angstrom": 2.527}, "S": {"number": 1.317, "median_distance_angstrom": 2.056}, "Se": {"number": 0.324, "median_distance_angstrom": 2.224}}, "Se": {"In": {"number": 0.408, "median_distance_angstrom": 2.656}, "S": {"number": 1.211, "median_distance_angstrom": 2.224}, "Se": {"number": 0.526, "median_distance_angstrom": 2.372}}}, "spectrum": {"note": "Near and below the gap it includes the defect states that so fast a quench leaves. There one cell's transition can dominate, and so coarse a mesh can exaggerate it. Points that those lowest transitions dominate are left out.", "photon_energy_ev": [1.4, 1.9, 2.4, 2.9, 3.4, 3.9, 4.4, 4.9], "epsilon_2": [0.154, 0.064, 0.55, 2.477, 4.077, 5.155, 5.472, 5.488]}, "each_cells_hse06_gap_between_levels_at_gamma_ev": [null, 2.121, 2.205, 2.14], "hse06_shift_of_the_spectrum_ev": 0.633, "each_cells_refractive_index": [2.281, 2.274, 2.232, 2.244], "notes_on_the_results": {"why_null": "Values of youngs_modulus_gpa and reuss_lower_bound_on_youngs_modulus_gpa that aren't known to be sound are left out.", "remarks": ["Cell 1 gave no response to a field. Its gap in r²SCAN is under 0.25 eV, at Γ or on a 2×2×2 mesh, which is too narrow for a response to a field.", "HSE06's highest filled and lowest empty levels at Γ may be a defect's.", "HSE06's shift is how much further apart it puts the six levels on each side of the gap, on average, than r²SCAN does.", "Tauc's line is fitted to the cells' mean r²SCAN spectrum of independent electrons, raised by HSE06's shift, where α is 100,000 to 400,000 cm⁻¹.", "The cells that have a spectrum have a mean density of 2.942 g/cm³.", "The index depends on the place and the shape of its cut. With a linear ramp from 0.2 eV below the cut to 0.2 eV above it, in place of the cap, it would be 2.258."]}, "run_times": ["melt and quench on a learned NEP in LAMMPS, and an anneal on PET-MAD-S 1.6, of which only 4 hot melts are used here, 6 runs (100 atoms): 745 to 1,237 s each on 4 vCPUs (AMD EPYC, Intel Xeon).", "r²SCAN+rVV10 dynamics in the DFT code, for one of a quench's four stages, 16 runs (100 atoms): 273 to 501 s each on one H100.", "r²SCAN+rVV10 relaxation, 4 runs (100 atoms): 198 to 485 s each on 8 vCPUs (Intel Xeon).", "r²SCAN optical spectrum and HSE06 levels in the DFT code, 4 runs (100 atoms): 103 to 165 s each on 16 vCPUs (Intel Xeon).", "r²SCAN+rVV10 elastic constants in the DFT code, with the ions' moves proposed by the learned potential PET-MAD-S 1.6, 4 runs (100 atoms): 182 to 238 s each on 16 vCPUs (AMD EPYC).", "r²SCAN response to a field in the DFT code, 3 runs (100 atoms): 15 to 17 s each on one H100.", "r²SCAN+rVV10 force constants in the DFT code, along moves proposed by the learned potential PET-MAD-S 1.6, 3 runs (100 atoms): 151 to 314 s each on 16 vCPUs (AMD EPYC, Intel Xeon)."]}